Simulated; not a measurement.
{"step": "AlH(CH3)2* → Al(CH3)2* + H*", "face": "RuAl(110)", "about": "Part of a network of reactions for the thermal atomic layer deposition of RuAl on itself. The slab was cut from the crystal at rev-vdW-DF2's lattice (a = 2.993 Å), and is 6.3 Å thick, with its lowest 50% of atoms held and Al and Ru outermost. In rev-vdW-DF2 its surface energy is 42% above that of the lowest face that was tried, (100), at chemical potentials midway between those of the film's equilibria with its two neighbouring solids. In rev-vdW-DF2's tests of this slab with Cl, CO and an adatom, a finer k-mesh than the energies' moved an energy of adsorption by up to 0.007 eV (0.4%), a wider cell (where the site was the same) by 0.01 eV (0.6%), and more held layers by 0.05 eV (2.7%), where the percentages are of those energies' mean size. The clean slab has no moment in rev-vdW-DF2, but r²SCAN+rVV10 has a magnetic state that is 1 meV an atom lower, which isn't used.", "method": "Plane-wave PAW DFT in our DFT code. rev-vdW-DF2 made the structures and vibrations, from starts that learned potentials proposed, and r²SCAN+rVV10, optB88-vdW and RPBE are single points on those structures. optB88-vdW is close kin to rev-vdW-DF2, so their agreement shows little, and RPBE has no dispersion, so it binds large fragments too weakly. A star marks what is adsorbed. Each fragment is alone in its cell on a clean face, where a film that grows is crowded and rough. Energies are electronic, with no zero-point energy unless they say so. The slab is Al32Ru32, with its lowest 32 atoms held, in a cell of 1.01 nm² by 25 Å, with a dipole correction. Its k-mesh is 2×2 shifted for structures and 3×3 for energies, which are extrapolated from a Gaussian smearing of 0.2 eV. Each energy had a search for lower electronic states. rev-vdW-DF2's also tested for a magnet, and the other methods have spin only where it found one. Wavenumbers are with the slab held still, so by the reduced mass the stretch of a bond to one of its atoms is too low, by up to about half where that atom is much the lighter. Reactants and products are each at their lowest found, and apart, from runs that aren't among those timed here. For a metal complex that any cycle doses, a whole silane, H2, O2, O3 and N2O, that is only among the forms in which it lands from the gas. Free molecules and solids were relaxed in rev-vdW-DF2 too, in cells and meshes of their own, and each method has one cutoff for them and the slab. Atoms count as bonded within 1.22 times the sum of their covalent radii plus 0.1 Å, and hollows of different stacking aren't told apart.", "search": "The learned potential PET-MAD began 18 scans and 40 guesses with the bonds half made, and refined the lowest, which it also tried at 24 other places. Another learned potential climbed from 32 copies of the lowest tops. DFT tried 3 of the lowest paths, and a lower one may exist. Moves between sites and conformers are taken to be faster than the step. One calculator jumped between all these structures, which is the likely cause of any warning on its trajectory's energy.", "known_errors": ["Against 15 barriers of small molecules on Ru, Rh, Ir and NiAl, derived from measurements (three are those of functionals that match molecular beams, one of them RPBE), the mean absolute error was 0.41 eV (46% of the mean size) in rev-vdW-DF2, 0.50 (55%) in r²SCAN+rVV10, 0.35 (39%) in optB88-vdW and 0.16 (18%) in RPBE. On average rev-vdW-DF2 put the 7 from the gas 0.56 eV (77%) too low, the 5 splittings on the surface 0.29 eV (31%) too low and the 3 recombinations 0.28 eV (22%) too high. In rev-vdW-DF2, 29 differences between them of over 0.2 eV (0.87 on average) were 58% off, and 86% had the right sign. So rev-vdW-DF2 missed our pass mark (0.2 eV and 25%, with differences under 50% off and 85% right in sign). RPBE met it. Trends between faces are barely tested. No measured case had a halogen, a precursor or a large ligand, or was on Mo or a silicide.", "In all 26 whole reactions that were checked against tabulated enthalpies (of metal halides, carbonyls and RuO₄), all four methods put the way from the gaseous precursor to the film too far uphill, by a mean 1.6 to 1.9 eV a molecule (47% to 57% of the mean size). Their spread doesn't show this error, and how it's shared among the steps is unknown.", "A random 162 steps were searched again on PET-MAD alone, about three times as hard and from another seed. In rev-vdW-DF2 its top was over 0.1 eV lower (about 14% of a typical barrier) in 24, and that much higher in 11. Only 10 of the lower ones were converged saddles that lead to the products, and those were at most 0.5 eV lower.", "As a test of the program alone, VASP made r²SCAN+rVV10 single points on the same structures for 1099 steps of smaller fragments without spin. Its barriers differed from our DFT code's by a mean 0.004 eV (0.6% of their mean size), and by at most 0.03."], "outcome": "The top is a saddle that was converged on DFT's forces, with a negative curvature along its mode. DFT relaxations from its two sides gave the structures before and after it. Those could stop at 0.05 eV/Å, so either may be a shelf and no true minimum.", "top_above_the_reactants_eV": {"r²SCAN+rVV10": 0.41, "optB88-vdW": 0.24, "RPBE": 0.23}, "top_above_the_free_molecule_eV": {"r²SCAN+rVV10": -2.79, "optB88-vdW": -2.44, "RPBE": -1.75, "signs": "agree"}, "reaction_energy_eV": {"rev-vdW-DF2": -0.1, "r²SCAN+rVV10": -0.13, "optB88-vdW": -0.07, "RPBE": -0.05, "range": "0.08 eV, of values near zero (0.06 eV without RPBE)", "signs": "agree"}, "rates": {"about": "By transition-state theory, at kT/h over the highest in free energy of the top and the two sides, with no tunnelling, diffusion or count of equivalent paths. Where two fragments meet, a constant is per site, and is to be multiplied by both coverages. The adsorbate's atoms vibrate harmonically on a rigid slab, with imaginary modes and those under 50 cm⁻¹ raised to that, which understates the entropy of what is loosely bound.", "°C": [200, 300, 400], "forward": {"rev-vdW-DF2_zero_point_change_to_the_top_eV": -0.09, "rev-vdW-DF2_prefactor_over_the_top_at_300_°C_per_s": "1.3e+14", "log10_rate_constant_per_s": {"rev-vdW-DF2": [11.8, 12.3, 12.6], "r²SCAN+rVV10": [10.6, 11.3, 11.8], "optB88-vdW": [12.3, 12.7, 13.0], "RPBE": [12.5, 12.9, 13.1], "range": [1.9, 1.6, 1.3], "range_without_RPBE": [1.7, 1.4, 1.2]}}, "backward": {"rev-vdW-DF2_zero_point_change_to_the_top_eV": -0.07, "rev-vdW-DF2_prefactor_over_the_top_at_300_°C_per_s": "9.4e+13", "log10_rate_constant_per_s": {"rev-vdW-DF2": [10.4, 11.1, 11.6], "r²SCAN+rVV10": [8.9, 9.9, 10.6], "optB88-vdW": [11.3, 11.9, 12.3], "RPBE": [11.6, 12.1, 12.5], "range": [2.7, 2.2, 1.9], "range_without_RPBE": [2.4, 2.0, 1.7]}}, "from_the_gas": {"about": "Of an ideal gas that is trapped at every collision, and then either leaves or takes this step, on 15 sites a nm².", "collisions_per_site_and_s_at_10_Pa": [11000.0, 9600.0, 8900.0], "log10_chance_per_collision": {"rev-vdW-DF2": [0.0, 0.0, 0.0], "r²SCAN+rVV10": [0.0, 0.0, 0.0], "optB88-vdW": [0.0, 0.0, 0.0], "RPBE": [0.0, 0.0, 0.0], "range": [0.0, 0.0, 0.0], "range_without_RPBE": [0.0, 0.0, 0.0]}}}, "in_rev-vdW-DF2": {"apart": {"AlH(CH3)2*": "Al to 1 Al and 2 Ru; C to 1 Ru; H to 1 Ru", "Al(CH3)2*": "Al to 2 Al and 2 Ru; C to 1 Ru", "H*": "H to 2 Ru"}, "along_the_path": {"before": {"eV_against_the_top_on_the_structures_mesh": -0.08, "parting_Al1–H10_Å": 1.94, "bonded": "Al to 2 Al and 2 Ru; H to 1 Ru"}, "top": {"eV_against_the_top_on_the_structures_mesh": 0.0, "parting_Al1–H10_Å": 2.46, "bonded": "Al to 2 Al and 2 Ru; H to 1 Ru"}, "after": {"eV_against_the_top_on_the_structures_mesh": -0.07, "parting_Al1–H10_Å": 3.06, "bonded": "Al to 2 Al and 2 Ru; H to 2 Ru"}}, "at_the_top": {"bonds_to_the_slab_Å": {"Al1–Ru(s)": [2.54, 2.79], "Al1–Al(s)": [3.0, 3.01], "H10–Ru(s)": [1.68]}, "own_bonds_Å": {"Al1–C2": 1.99, "Al1–C6": 1.99}, "bader_charge_e": 0.34, "bader_charges_e": {"Al1": 2.04, "C2": -0.7, "C6": -0.7}, "work_function_eV": {"clean": 4.91, "with_it": 4.99}, "d_band_centre_of_the_bonded_atoms_when_clean_eV": -0.83, "largest_move_of_a_slab_atom_Å": 0.13, "wavenumbers_cm-1": "457i 28 51 65 82 91 130 142 165 192 230 545 548 557 604 629 693 1145 1154 1373 1378 1385 1385 1662 2895 2897 2964 2965 2983 2985", "structure_Å": "Al1 0.00 0.00 2.16; C2 -1.47 0.79 3.25; H3 -2.13 1.49 2.72; H4 -2.10 -0.01 3.67; H5 -1.02 1.33 4.11; C6 1.23 -1.11 3.26; H7 2.12 -1.50 2.73; H8 1.59 -0.50 4.11; H9 0.70 -1.98 3.68; H10 1.35 1.91 1.41; Al(s) -1.81 1.02 -0.01; Al(s) 1.57 -1.37 -0.01; Ru(s) -1.01 -1.44 0.00; Ru(s) 0.80 1.12 0.03"}}, "doubts": ["Some of these results are doubtful; see the notes after them."], "notes_on_the_results": {"doubts": ["On PET-MAD the molecule broke as it landed in 16 of 112 tries, so it probably also has a faster way to split than this one."]}, "run_times": ["a search for a fragment's poses with the learned potential PET-MAD (74 atoms): 689 s on 16 vCPUs (AMD EPYC).", "a search for a step's saddles with the learned potential PET-MAD (74 atoms): 646 s on 16 vCPUs (Intel Xeon).", "rev-vdW-DF2 search for a saddle and its ends in our DFT code, with the learned potential PET-MAD choosing the steps, 2 runs (74 atoms): 215 to 343 s each on 16 vCPUs (AMD EPYC).", "rev-vdW-DF2 relaxation of a slab in our DFT code (64 atoms): 22 s on 16 vCPUs (AMD EPYC).", "rev-vdW-DF2 single point on a slab in our DFT code, with a search for lower electronic states, 3 runs (64 to 74 atoms): 15 to 615 s each on 16 vCPUs (AMD EPYC, Intel Xeon).", "r²SCAN+rVV10 single point on a slab in our DFT code, with a search for lower electronic states, 2 runs (64 to 74 atoms): 85 to 202 s each on 16 vCPUs (AMD EPYC, Intel Xeon).", "optB88-vdW single point on a slab in our DFT code, with a search for lower electronic states, 2 runs (64 to 74 atoms): 29 to 65 s each on 16 vCPUs (AMD EPYC).", "RPBE single point on a slab in our DFT code, with a search for lower electronic states, 2 runs (64 to 74 atoms): 24 to 39 s each on 16 vCPUs (AMD EPYC).", "searches for saddles and their ends with a learned potential, and not DFT (74 atoms): 28 s on one shared H100.", "rev-vdW-DF2 force constants of an adsorbate by finite differences in our DFT code, 2 runs (74 atoms): 314 to 682 s each on 16 vCPUs (AMD EPYC, Intel Xeon)."]}